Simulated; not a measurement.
{"formula": "C8H4Br6", "space_group": "C2/c", "property": "Bader charges", "method": {"name": "r²SCAN+rVV10, with Bader's analysis of the density", "program": "our DFT code", "known_error": "In our tests on over 100 crystals, our DFT code's and VASP's mean charges of an element differed by 0.01 e in the median, and by about 0.3 e at most, in perchlorates, where our DFT code's match a calculation with all the electrons."}, "notes": ["Sites are numbered by element in the order of the structure's list, and are given only where an element's atoms differ by 0.05 e or more.", "A Bader charge is not an oxidation state: in a salt it's usually smaller, and in an alloy it also counts how the atoms share the space.", "Our own script averages the atoms' charges, and gives any maximum of the density on a bond between two like atoms of a non-metal or metalloid to those atoms.", "The remaining notes are on the crystal's structure and ground state.", "In a crystal of molecules, the gap in r²SCAN+rVV10 was typically 35 to 45% narrower than by G₀W₀ in our tests."], "structure": {"cell": {"a": 10.139, "b": 6.469, "c": 19.124, "beta": 102.54}, "sites": [["C", "8f", 0.0492, 0.1183, 0.0618], ["C", "8f", 0.0506, 0.1966, 0.494], ["C", "8f", 0.0994, 0.0798, 0.5548], ["C", "8f", 0.1081, 0.2482, 0.1262], ["H", "8f", 0.0913, 0.35, 0.4904], ["H", "8f", 0.1769, 0.145, 0.597], ["Br", "8f", 0.0149, 0.4617, 0.3548], ["Br", "8f", 0.1641, 0.0838, 0.213], ["Br", "8f", 0.229, 0.1091, 0.8934]], "relaxed_in": "r²SCAN+rVV10", "starting_structure": "a measured one from the Crystallography Open Database"}, "values": {"mean_charges_e": {"C": -0.02, "H": 0.09, "Br": -0.04}, "charges_of_unlike_sites_e": {"Br1": -0.02, "Br2": -0.02, "Br3": -0.07}, "mean_basin_volumes_Å3": {"C": 9.7, "H": 5.9, "Br": 33.8}}, "ground_state": {"method": "r²SCAN+rVV10", "program": "our DFT code", "energy_above_hull_meV_per_atom": 214, "magnetic_order": "none"}, "run_times": {"this_property": ["Our DFT code, r²SCAN+rVV10 single point with Bader charges (36 atoms, 72 k-points): 22 s on 16 vCPUs (AMD EPYC)."]}}